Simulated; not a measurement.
{"formula": "YTa3O9", "space_group": "P2_1/m", "property": "point defect", "of": {"defect": "O vacancy", "site": ["O", "2e", 0.0994, 0.25, 0.979]}, "method": {"name": "HSE06 supercell at one k-point, with the atoms held where r²SCAN left them after a search in PBEsol, and corrected for its size", "program": "VASP 6.6.1, with our DFT code for the band gap and the permittivities, and pydefect 0.10.1 for the correction", "known_error": "Seven anion vacancies' levels were 0.5 eV from measured ones on average."}, "notes": ["A shallow level's depth isn't the hybrid's own, since the model takes its mass and permittivity from the study in r²SCAN. In such a compound of Ta, HSE06's gap may be too wide as well as too narrow, and the levels' depths err with it.", "The remaining notes are on the crystal's structure and ground state.", "In a wide-gap oxide of Ti, V, Nb, Ta, Mo or W, the gap in r²SCAN is typically 0 to 15% below the measured edge of absorption, by our tests."], "caution": "Some of these results are doubtful; see the notes after them.", "structure": {"cell": {"a": 5.261, "b": 7.449, "c": 8.221, "beta": 92.45}, "sites": [["Y", "2e", 0.034, 0.25, 0.4351], ["Ta", "2a", 0, 0, 0], ["Ta", "4f", 0.4724, 0.0076, 0.6978], ["O", "2e", 0.0994, 0.25, 0.979], ["O", "2e", 0.3357, 0.25, 0.6546], ["O", "2e", 0.4232, 0.25, 0.3126], ["O", "4f", 0.148, 0.5641, 0.7844], ["O", "4f", 0.2589, 0.5428, 0.467], ["O", "4f", 0.3254, 0.556, 0.1196]], "relaxed_in": "r²SCAN", "starting_structure": "a calculated one from the Materials Project"}, "values": {"host_band_gap_eV": 4.89, "stable_charges": [2, 1, 0], "further_charges_may_be_stable": true, "transition_levels": [{"charges": "+2/+1", "above_valence_band_eV": 4.88, "below_conduction_band_eV": 0.01, "kind": "shallow donor"}, {"charges": "+1/0", "above_valence_band_eV": null, "below_conduction_band_eV": null}]}, "ground_state": {"method": "r²SCAN", "program": "our DFT code", "energy_above_hull_meV_per_atom": 1, "magnetic_order": "none"}, "notes_on_the_results": {"notes": ["By its imaginary polar vibration the perfect crystal would distort at 0 K, and these numbers are for the undistorted form.", "Charges from +2 to 0 were calculated, in a supercell of 104 atoms whose images lie 11.1 Å apart. There, at one mean-value k-point, away from Γ, VASP relaxed seven defect structures with PBEsol, and then, with r²SCAN, the best at each charge that the defect held. A relaxation stops, often at its first step in the second functional, once it is predicted to gain under 4 meV more in the first or 8 meV in the second, and that gain is counted. One that runs out of steps may have up to 50 meV left. The size correction (after Kumagai and Oba) uses a static permittivity taken as 27 to over 200 by axis. In our DFT code's perturbation theory with r²SCAN a polar vibration is imaginary, at 38i cm⁻¹, so the crystal has no static permittivity of its own, and that vibration is taken as real and very soft. Of three sites it is on the one that is lowest at a charge of +2, by 1.69 and 1.88 eV in PBEsol. Its other charges were started only there, and on another site its levels may differ. Of the six sites that O has, only three were calculated.", "VASP then ran HSE06 on two of the defect's structures and on the perfect cell, with the atoms held. Those are the states that were stable in r²SCAN or might become so, and the hybrid hasn't tested any other charge. The valence-band top is the perfect cell's highest level, moved by r²SCAN's step from its k-point to the true top, and the gap of 4.9 eV is HSE06's by our DFT code. These values leave out spin–orbit coupling, which narrows the ground state's gap by 0.05 eV.", "As the Fermi level rises through the gap, the defect's charge goes from +2 to +1, then 0. (+2/+1) is shallow: no deeper state of its electron was found, and a hydrogen-like model with a calculated band mass of 0.98 free-electron masses binds it by roughly 0.012 eV. (+1/0) isn't settled: at a charge of 0, its electron might trap itself in so polar a crystal, and no distortion that would trap it was calculated. It isn't known whether the defect can turn negative.", "Counting from the valence-band top, the study from r²SCAN's energies, in the same gap, has (+2/+1) at 4.74 eV; (+1/0) not settled. That study's energy at a charge of +1 isn't plain r²SCAN's, whose self-interaction tends to spread a carrier. The trapped electron's energy is taken from its orbital, as calculated in the same structure without that carrier.", "At a charge of +2, its 2 nearest Ta (at first 1.94 Å away) move about 0.35 Å outwards.", "The remaining notes are on the crystal's structure and ground state.", "Learned potentials relaxed some other structures of this formula and put them higher, and DFT didn't calculate them, so one may still be lower."]}, "run_times": {"this_property": ["Our DFT code, r²SCAN single point (26 atoms, 36 k-points): 12 s on 4 vCPUs (Intel Xeon 6975P-C).", "Our DFT code, HSE06 single point with band energies (26 atoms, 16 k-points, bands at 5 k-points): 2.1 min on 16 vCPUs (AMD EPYC).", "Our DFT code, r²SCAN single point with band energies (26 atoms, 72 k-points, bands at 4 k-points): 10 s on 16 vCPUs (AMD EPYC).", "Our DFT code, r²SCAN DFPT Γ-point phonons, permittivity and Born charges with their ground state (26 atoms, 36 k-points, further k-points of its own for the field's response): 71 s on 16 vCPUs (AMD EPYC).", "Our DFT code, r²SCAN DFPT Γ-point phonons with their ground state (26 atoms, 112 k-points): 2.3 min on 16 vCPUs (AMD EPYC).", "pydefect, finite-size charge corrections, 11 runs: 2 to 8 s each on 4 vCPUs, summing to 41 s.", "Its runs, timed or not, include those on the perfect crystal, and the semilocal search for the defect's structures."]}}